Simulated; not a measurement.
{"series": "Binding of L, with a charge of −2, to give Zn(II) with 2 × L, at a net charge of −2", "what_changes": "the ligand L", "about": "These values are gathered from the members' own records, and the series may have further members that aren't given here. A pair of members is compared in the methods that have both. The methods disagree on it if two put it in opposite orders, each by more than any stated margin, and it's otherwise too close to tell if one is within that margin. Signs are counted likewise. A percentage is null where the mean size is within the margin. Agreement between methods doesn't show that they're right.", "quantities": [{"quantity": "log₁₀ K of binding, with 12 outer waters", "methods_and_checks": ["Single points in def2-TZVPD and SMD water, with any CCSD(T) in a local approximation (DLPNO) and near its basis limit, on B3LYP-D4's structures and vibrations of the lowest forms that a learned potential proposed, at 25 °C. Any CCSD(T) has ωB97M-V's outer waters. All methods share their arrangements, which scatter by about 6 kJ/mol a solute, so small differences between members may be chance. Against 553 binding constants that were measured, or follow from measured constants, ωB97M-V's values with 12 outer waters were 2.5 powers of ten off on average (50% of their mean size), with a mean error of +1.8. The other methods' average misses were: PBE0-D3(BJ) 3.3, r²SCAN-D4 2.9, CCSD(T) 2.5 (on 131). Between like-charged cases that differ only in the ion or the ligand, the 2741 changes were off by 67% of their measured mean size, and 92% of the 1754 of a power of ten or more had the right sign. Within one oxidation state, the 2708 changes were off by 67% of their measured mean size, and 92% of the 1736 of a power of ten or more had the right sign. The check of ωB97M-V, whose marks were 2 powers of ten, 50% and 85%, was missed."], "members": [{"member": "catecholate, as C₆H₄O₂²⁻", "note": "[Zn(C₆H₄O₂)(H₂O)₄] + C₆H₄O₂²⁻ ⇌ [Zn(C₆H₄O₂)₂(H₂O)]²⁻ + 3 H₂O.", "ωB97M-V": 9.9, "PBE0-D3(BJ)": 11.3, "r²SCAN-D4": 8.7}, {"member": "malonate, as C₃H₂O₄²⁻", "note": "[Zn(C₃H₂O₄)(H₂O)₄] + C₃H₂O₄²⁻ ⇌ [Zn(C₃H₂O₄)₂(H₂O)]²⁻ + 3 H₂O.", "ωB97M-V": 1.6, "PBE0-D3(BJ)": 3.6, "r²SCAN-D4": 1.4, "CCSD(T)": 2.9}, {"member": "oxalate, as C₂O₄²⁻", "note": "[Zn(C₂O₄)(H₂O)₄] + C₂O₄²⁻ ⇌ [Zn(C₂O₄)₂(H₂O)]²⁻ + 3 H₂O.", "ωB97M-V": 3.6, "PBE0-D3(BJ)": 5.6, "r²SCAN-D4": 3.5, "CCSD(T)": 5.1}, {"member": "sulfate, as SO₄²⁻", "note": "[Zn(SO₄)(H₂O)₅] + SO₄²⁻ ⇌ [Zn(SO₄)₂(H₂O)₄]²⁻ + H₂O.", "ωB97M-V": 1.5, "PBE0-D3(BJ)": 2.0, "r²SCAN-D4": 1.3}], "agreement": {"margin": 0.5, "all methods": {"on_each_member's_sign": {"agree": 4, "disagree": 0}, "on_each_pair's_order": {"agree": 5, "disagree": 0, "too_close_to_tell": 1}}, "PBE0-D3(BJ) against ωB97M-V": {"on_each_member's_sign": {"agree": 4, "disagree": 0}, "on_each_pair's_order": {"agree": 5, "disagree": 0, "too_close_to_tell": 1}, "mean_difference": 1.48, "mean_absolute_difference_as_percent_of_the_mean_size": 35.5, "mean_absolute_difference_in_changes_between_members_as_percent_of_their_mean_size": 18.7}, "r²SCAN-D4 against ωB97M-V": {"on_each_member's_sign": {"agree": 4, "disagree": 0}, "on_each_pair's_order": {"agree": 5, "disagree": 0, "too_close_to_tell": 1}, "mean_difference": -0.425, "mean_absolute_difference_as_percent_of_the_mean_size": 10.2, "mean_absolute_difference_in_changes_between_members_as_percent_of_their_mean_size": 12.1}, "CCSD(T) against ωB97M-V": {"on_each_member's_sign": {"agree": 2, "disagree": 0}, "on_each_pair's_order": {"agree": 1, "disagree": 0}, "mean_difference": 1.4, "mean_absolute_difference_as_percent_of_the_mean_size": 53.8, "mean_absolute_difference_in_changes_between_members_as_percent_of_their_mean_size": 10.0}}}, {"quantity": "log₁₀ K of binding, with no outer waters", "methods_and_checks": ["Single points in def2-TZVPD and SMD water, with any CCSD(T) in a local approximation (DLPNO) and near its basis limit, on B3LYP-D4's structures and vibrations of the lowest forms that a learned potential proposed, at 25 °C. Each species' form was chosen by ωB97M-V, allowing for outer waters, and so needn't be its lowest without them, or in another method. Against 553 binding constants that were measured, or follow from measured constants, ωB97M-V's values with no outer waters were 9.3 powers of ten off on average (185% of their mean size), with a mean error of +9.3. The other methods' average misses were: PBE0-D3(BJ) 10.0, r²SCAN-D4 10.1, LC-ωPBE-D3(BJ) 10.4, CCSD(T) 9.1 (on 188). Between like-charged cases that differ only in the ion or the ligand, the 2741 changes were off by 121% of their measured mean size, and 93% of the 1754 of a power of ten or more had the right sign. Within one oxidation state, the 2708 changes were off by 120% of their measured mean size, and 93% of the 1736 of a power of ten or more had the right sign. The check of ωB97M-V, whose marks were 2 powers of ten, 50% and 85%, was missed."], "members": [{"member": "catecholate, as C₆H₄O₂²⁻", "note": "[Zn(C₆H₄O₂)(H₂O)₄] + C₆H₄O₂²⁻ ⇌ [Zn(C₆H₄O₂)₂]²⁻ + 4 H₂O.", "ωB97M-V": 23.3, "PBE0-D3(BJ)": 24.2, "r²SCAN-D4": 22.1, "LC-ωPBE-D3(BJ)": 26.3}, {"member": "malonate, as C₃H₂O₄²⁻", "note": "[Zn(C₃H₂O₄)(H₂O)₄] + C₃H₂O₄²⁻ ⇌ [Zn(C₃H₂O₄)₂(H₂O)]²⁻ + 3 H₂O.", "ωB97M-V": 10.7, "PBE0-D3(BJ)": 11.4, "r²SCAN-D4": 10.7, "LC-ωPBE-D3(BJ)": 12.2, "CCSD(T)": 12.0}, {"member": "oxalate, as C₂O₄²⁻", "note": "[Zn(C₂O₄)(H₂O)₄] + C₂O₄²⁻ ⇌ [Zn(C₂O₄)₂(H₂O)]²⁻ + 3 H₂O.", "ωB97M-V": 11.7, "PBE0-D3(BJ)": 12.1, "r²SCAN-D4": 11.2, "LC-ωPBE-D3(BJ)": 13.1, "CCSD(T)": 13.3}, {"member": "sulfate, as SO₄²⁻", "note": "[Zn(SO₄)(H₂O)₅] + SO₄²⁻ ⇌ [Zn(SO₄)₂(H₂O)₄]²⁻ + H₂O.", "ωB97M-V": 7.0, "PBE0-D3(BJ)": 7.8, "r²SCAN-D4": 8.3, "LC-ωPBE-D3(BJ)": 7.1}], "agreement": {"margin": 0.5, "all methods": {"on_each_member's_sign": {"agree": 4, "disagree": 0}, "on_each_pair's_order": {"agree": 5, "disagree": 0, "too_close_to_tell": 1}}, "PBE0-D3(BJ) against ωB97M-V": {"on_each_member's_sign": {"agree": 4, "disagree": 0}, "on_each_pair's_order": {"agree": 6, "disagree": 0}, "mean_difference": 0.7, "mean_absolute_difference_as_percent_of_the_mean_size": 5.3, "mean_absolute_difference_in_changes_between_members_as_percent_of_their_mean_size": 3.2}, "r²SCAN-D4 against ωB97M-V": {"on_each_member's_sign": {"agree": 4, "disagree": 0}, "on_each_pair's_order": {"agree": 5, "disagree": 0, "too_close_to_tell": 1}, "mean_difference": -0.1, "mean_absolute_difference_as_percent_of_the_mean_size": 5.7, "mean_absolute_difference_in_changes_between_members_as_percent_of_their_mean_size": 16.0}, "LC-ωPBE-D3(BJ) against ωB97M-V": {"on_each_member's_sign": {"agree": 4, "disagree": 0}, "on_each_pair's_order": {"agree": 6, "disagree": 0}, "mean_difference": 1.5, "mean_absolute_difference_as_percent_of_the_mean_size": 11.4, "mean_absolute_difference_in_changes_between_members_as_percent_of_their_mean_size": 17.6}, "CCSD(T) against ωB97M-V": {"on_each_member's_sign": {"agree": 2, "disagree": 0}, "on_each_pair's_order": {"agree": 1, "disagree": 0}, "mean_difference": 1.45, "mean_absolute_difference_as_percent_of_the_mean_size": 12.9, "mean_absolute_difference_in_changes_between_members_as_percent_of_their_mean_size": 30.0}}}, {"quantity": "the product's shortest bond from the centre to that ligand, in Å", "methods_and_checks": ["B3LYP-D4 in C-PCM water, with no outer waters. Each species' form was chosen by ωB97M-V, allowing for outer waters, and so needn't be its lowest without them, or in another method."], "members": [{"member": "catecholate, as C₆H₄O₂²⁻", "note": "In [Zn(C₆H₄O₂)₂]²⁻.", "B3LYP-D4": 1.986}, {"member": "malonate, as C₃H₂O₄²⁻", "note": "In [Zn(C₃H₂O₄)₂(H₂O)]²⁻.", "B3LYP-D4": 2.019}, {"member": "oxalate, as C₂O₄²⁻", "note": "In [Zn(C₂O₄)₂(H₂O)]²⁻.", "B3LYP-D4": 2.031}, {"member": "sulfate, as SO₄²⁻", "note": "In [Zn(SO₄)₂(H₂O)₄]²⁻.", "B3LYP-D4": 2.087}]}]}